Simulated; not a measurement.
{"title": "On bare wurtzite ZnO(10-10), WF₆ converts the oxide: one Zn atom leaves with F ligands, and the rest of the reagent stays", "sort": "conversion", "process": "A model of a step in thermal atomic layer etching. Materials and reagents are varied systematically, so this pair needn't be a known or workable etch.", "surface": "bare wurtzite ZnO(10-10). The reacting atom is one of the top Zn atoms, chosen for its low coordination. It starts with 3 O as neighbours.", "notation": "Each energy is that of its equation's right side less the left, so it's negative where energy is released. What isn't in square brackets is a gas.", "series": [{"series": "On oxides, WF₆ converts the oxide: a metal atom leaves with F ligands, and the rest of the reagent stays", "what_changes": "the surface", "here": "bare wurtzite ZnO(10-10)"}, {"series": "On bare wurtzite ZnO(10-10), a reagent converts the oxide: one Zn atom leaves with F ligands, and the rest of the reagent stays", "what_changes": "the reagent", "here": "WF₆"}], "method": {"slab": "The slab was cut from the bulk crystal, with 4 bilayers, of which the lowest 2 are held. Its back is bare and relaxed. For this record DFT relaxed all but the 64 held atoms of the slab's 128 (Zn₆₄O₆₄), in a periodic cell of 12.23 by 12.23 Å at 116° (1.34 nm²) that is 30 Å high.", "dft": "Plane-wave PAW DFT in our DFT code, with a cutoff of 570 eV (around which the plane waves fade out), the Γ point alone, Gaussian smearing of 0.02 eV and a dipole correction. Each gas is one molecule in a box, at the same cutoff. Structures were converged on r²SCAN+rVV10's own forces, to 0.03 eV/Å unless a doubt says otherwise, by our optimiser, in which a learned potential only chooses the next point. Each energy is then a single point with a search for lower electronic states, magnetic ones included. The values in HSE06-D3(BJ), rev-vdW-DF2, RPBE and ωB97M-V are such single points on r²SCAN+rVV10's structures, and not those methods' own minima or saddles. RPBE has no dispersion term, so can put a state that dispersion binds, as it does a large adsorbed molecule, far too high.", "search": "Each changed surface was searched with the potential PET-MAD-S 1.6, learned from r²SCAN without spin, with D3(BJ) added, in 528 relaxations from random starts, short hot dynamics, ligands placed anew and hops of anions. Only forms in which every ligand is whole and bonded to some metal atom or the new centre, and no other metal atom has moved by over 1.6 Å, were counted. Those counts include a deeper search, from new starts and with more moves of anions, for the surface with 1 W in place of its Zn atom, and 4 F adsorbed. Molecules' shapes and spins were searched with the learned potential OrbMol-v2. DFT relaxed the lowest one or few of each, and its own lowest is given. A lower form may exist."}, "known_errors": ["This sort of step hasn't been checked against measurements on surfaces.", "A search with twice the effort and another seed led DFT to a form of one of the changed surfaces over 0.1 eV lower in 11 of 46 repeated cases (by up to 1.33 eV). Those repeats were made without any deeper search. On halides, slabs with 1.5 to 2.1 times the atoms changed 12 cases' energies by 0.076 eV on average (2.1% of their mean size), and by at most 0.22. VASP, on the same structures and where it found the same total moments, changed 26 cases' energies by 0.035 eV on average (1.3% of their mean size), and by at most 0.18. A finer k-mesh changed 24 cases' energies by 0.007 eV on average (0.2% of their mean size), and by at most 0.08.", "With two or more ligands on the atom, one search alone can miss a far lower form. ", "Molecules and crystals passed our check of the changes between like cases, against measured or tabulated enthalpies, which include the vibrations that these energies lack. r²SCAN+rVV10's mean errors, with their shares of the enthalpies' mean size, were 0.17 eV (5%) for 19 sublimations of halides, 0.10 eV (9%) for 13 gaseous dimers and adducts, 0.31 eV (33%) for 9 gas reactions that each exchange two to four F for Cl (half of it from InF₃ alone) and 0.33 eV (35%) for 4 reactions that form gaseous acetylacetonates. In the first two groups its values mostly lie above the enthalpies. On r²SCAN+rVV10's structures the four shares were 4, 8, 50 and 52% in HSE06-D3(BJ); 11, 10, 39 and 46% in rev-vdW-DF2; 43, 42, 41 and 53% in RPBE; 4, 5, 35 and 24% in ωB97M-V.", "Energies are electronic ones, extrapolated to no smearing, with no zero-point, thermal or entropy terms and no spin–orbit coupling. They hold for this slab and coverage, and the slab's size wasn't varied for this case.", "These are differences between minima. No barrier was calculated, nor any decomposition of the ligands, and each gas is the one written molecule, though some would condense or form larger ones.", "A conversion counts from the free reagent and the bare surface, so it includes the binding of all that stays. The merely adsorbed reagent may lie far lower, so a negative value doesn't show that the oxide is etched."], "values": [{"quantity": "energy of the conversion", "definition": "[the starting surface] + WF₆ → [the surface with 1 W in place of its Zn atom, and 4 F adsorbed] + ZnF₂", "eV": {"r²SCAN+rVV10": -0.59, "HSE06-D3(BJ)": -0.78, "rev-vdW-DF2": -0.45, "RPBE": -0.3, "ωB97M-V": -1.04}, "agreement": "The 4 methods with dispersion agree on the sign, and span 0.59 eV, or 100% of r²SCAN+rVV10's value. RPBE, without dispersion, has the same sign as r²SCAN+rVV10."}], "notes": ["In the converted surface, 2 of the surface's own O have changed site. That state's energy includes this, on which the methods can differ much."], "states": {"about": "All of these are r²SCAN+rVV10's, unless a key names another method. An atom's number is its place in the cell, and a bonded neighbour is any atom within about 1.3 times the sum of the covalent radii. A slab's gap and edges are those of the whole thin slab at its k-points, surface states and underside included, so they aren't the material's own. Where a molecule has no bound empty level, its LUMO is a state of its box. The dipole is the whole cell's, and is positive where its positive end is on top. Numbers differ from state to state. Positions are those of the reacting atom, its ligands and their bonded neighbours, or of the atoms around a vacancy, with the vacuum along +z.", "each": [{"state": "the starting surface", "formula": "Zn₆₄O₆₄", "bonded_neighbours_Å": {"Zn115": "O123 1.84, O107 1.91, O110 1.91"}, "bonds_that_tie_it_to_the_surface_Å": {"Zn115": [1.84, 1.91, 1.91]}, "bader_charges_e": {"Zn115": 1.25}, "gap_eV": {"r²SCAN+rVV10": 1.26, "HSE06-D3(BJ)": 2.55}, "band_edges_from_the_vacuum_eV": {"r²SCAN+rVV10": {"highest_filled": -5.91, "lowest_empty": -4.65}, "HSE06-D3(BJ)": {"highest_filled": -6.72, "lowest_empty": -4.17}}, "dipole_e_Å": -0.02, "positions_Å": "O107 -3.77 9.94 14.35; O110 -5.47 7.20 14.35; Zn115 -3.92 8.13 14.97; O123 -2.39 7.18 15.32"}, {"state": "WF₆", "formula": "WF₆", "bonded_neighbours_Å": {"W1": "F2 1.84, F3 1.84, F7 1.84, F5 1.84, F4 1.84, F6 1.84"}, "bader_charges_e": {"W1": 3.51, "F7": -0.58}}, {"state": "the surface with 1 W in place of its Zn atom, and 4 F adsorbed", "formula": "WZn₆₃O₆₄F₄", "other_starts_relaxed_by_dft_lie_higher_by_eV": [0.01, 0.02, 0.09, 0.13, 0.16, 0.28], "bonded_neighbours_Å": {"W128": "O127 1.71, O110 1.77, O122 1.90, O107 2.24, F132 1.89, F129 2.26"}, "bonds_that_tie_it_to_the_surface_Å": {"W128": [1.77, 1.9, 2.24]}, "ligands'_bonds_to_metal_atoms_Å": ["F: F129–Zn99 2.04, F129–Zn102 2.02, F129–W128 2.26", "F: F130–Zn116 1.95, F130–Zn117 1.96", "F: F131–Zn103 2.04, F131–Zn104 2.05, F131–Zn119 2.10", "F: F132–W128 1.89"], "bader_charges_e": {"W128": 3.07, "F129": -0.79, "F130": -0.75, "F131": -0.78, "F132": -0.67, "sum over the ligands": -2.99}, "gap_eV": {"r²SCAN+rVV10": 1.32, "HSE06-D3(BJ)": 2.62}, "band_edges_from_the_vacuum_eV": {"r²SCAN+rVV10": {"highest_filled": -6.51, "lowest_empty": -5.19}, "HSE06-D3(BJ)": {"highest_filled": -7.36, "lowest_empty": -4.75}}, "dipole_e_Å": -0.45, "positions_Å": "Zn99 -1.04 8.28 14.41; Zn102 -2.84 5.35 14.35; Zn103 -7.29 8.24 14.34; Zn104 -5.48 11.00 14.47; O107 -3.84 9.87 14.47; O110 -5.02 6.76 16.67; Zn116 -7.15 2.64 15.35; Zn117 -5.71 5.05 15.98; Zn119 -9.13 11.33 14.95; O122 -5.39 7.74 14.22; O127 -5.69 9.38 16.46; W128 -4.56 8.26 15.84; F129 -2.72 7.27 14.96; F130 -6.73 3.69 16.94; F131 -7.36 10.23 14.77; F132 -3.07 8.87 16.85"}, {"state": "ZnF₂", "formula": "ZnF₂", "bonded_neighbours_Å": {"Zn1": "F3 1.71, F2 1.71"}, "bader_charges_e": {"Zn1": 1.36, "F2": -0.68, "F3": -0.68}, "homo_lumo_gap_eV": {"r²SCAN+rVV10": 6.46, "HSE06-D3(BJ)": 7.92}, "positions_Å": "Zn1 8.00 8.00 8.00; F2 8.52 7.80 6.38; F3 7.49 8.20 9.62"}]}, "run_times": ["r²SCAN+rVV10 relaxation in our DFT code, with the learned potential PET-MAD choosing the steps, 8 runs (128 to 132 atoms): 30 to 104 s each on 16 vCPUs (AMD EPYC).", "r²SCAN+rVV10 single point in our DFT code, with a search for lower electronic states, 8 runs (128 to 132 atoms): 71 to 220 s each on 16 vCPUs (AMD EPYC, Intel Xeon).", "search for low forms with the learned potential PET-MAD and D3(BJ), 3 runs (129 to 132 atoms): 1,742 to 2,840 s each on 16 vCPUs (AMD EPYC, Intel Xeon).", "search for low forms with the learned potential PET-MAD and D3(BJ), 2 runs (128 to 129 atoms): 1,570 to 2,413 s each on 32 vCPUs (AMD EPYC).", "rev-vdW-DF2 single point in our DFT code, with a search for lower electronic states, 2 runs (128 to 132 atoms): 40 to 149 s each on 16 vCPUs (AMD EPYC, AMD EPYC 9755).", "RPBE single point in our DFT code, with a search for lower electronic states, 2 runs (128 to 132 atoms): 31 to 41 s each on 16 vCPUs (AMD EPYC).", "HSE06-D3(BJ) single point in our DFT code, with a search for lower electronic states (128 atoms): 13 s on one H200.", "ωB97M-V single point in our DFT code, with a search for lower electronic states (128 atoms): 30 s on one H100.", "search for a molecule's low forms with the learned potential OrbMol-v2, 2 runs (3 to 7 atoms): 10 to 25 s each on 8 vCPUs (AMD EPYC).", "r²SCAN+rVV10 relaxation of a molecule in our DFT code, with the learned potential OrbMol-v2 choosing the steps, 2 runs (3 to 7 atoms): 16 to 17 s each on 16 vCPUs (AMD EPYC).", "r²SCAN+rVV10 single point of a molecule in our DFT code, with a search for lower electronic states, 2 runs (3 to 7 atoms): 30 to 41 s each on 8 vCPUs (AMD EPYC).", "rev-vdW-DF2 single point of a molecule in our DFT code, with a search for lower electronic states, 2 runs (3 to 7 atoms): 16 to 24 s each on 8 vCPUs (AMD EPYC).", "RPBE single point of a molecule in our DFT code, with a search for lower electronic states, 2 runs (3 to 7 atoms): 10 to 15 s each on 8 vCPUs (AMD EPYC).", "HSE06-D3(BJ) single point of a molecule in our DFT code, with a search for lower electronic states (7 atoms): 8 s on one H200.", "ωB97M-V single point of a molecule in our DFT code, with a search for lower electronic states (7 atoms): 12 s on one H200.", "HSE06-D3(BJ) single point in our DFT code, with a search for lower electronic states (132 atoms): 448 s on 16 vCPUs (AMD EPYC).", "ωB97M-V single point in our DFT code, with a search for lower electronic states (132 atoms): 2,141 s on 16 vCPUs (Intel Xeon).", "HSE06-D3(BJ) single point of a molecule in our DFT code, with a search for lower electronic states (3 atoms): 22 s on 8 vCPUs (AMD EPYC).", "ωB97M-V single point of a molecule in our DFT code, with a search for lower electronic states (3 atoms): 60 s on 8 vCPUs (AMD EPYC)."]}